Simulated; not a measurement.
{"formula": "Sr2CrRuO6", "space_group": "C2/m", "property": "Mössbauer parameters", "of": {"nucleus": "99Ru"}, "method": {"name": "r²SCAN", "program": "dft", "known_error": "In our tests its isomer shifts missed 11 measured ones by 0.06 mm/s on average, of a range of 1.9."}, "notes": ["The parameters are for atoms at rest. Velocities are for the γ ray of 89.4 keV. They are calculated without the U, on the structure and in the magnetic order that r²SCAN+U gave. The coupling is eQVzz, for the excited level's tabulated quadrupole moment Q of +231 mb (Stone, IAEA, INDC(NDS)-0833, 2021).", "The hyperfine field rests on the calculated magnetic order, leaves out its orbital and dipolar parts, which can be as large, and isn't given as a value. In our tests on two oxides, with parallel spins, it was 0.9 and 2.9 times the measured one.", "The isomer shift is against Ru metal, from the density at the nucleus by a straight line that is fitted to the measured shifts of 11 sites. Four of those are complex ions, which we calculated in salts of our own choice. We haven't compared this nucleus's calculated couplings with measured ones.", "The gradients are those of the magnetic state, whose order, uneven filling of the orbitals or slight distortion can give a site a gradient or an asymmetry that the structure's symmetry forbids.", "The gradient at Ru depends on how its open d shell is filled, which spin–orbit coupling, left out here, can change. In our tests on four salts of Fe with nearly degenerate d orbitals, the splittings were mostly 1.6 to 3 times too large.", "The remaining notes are on the crystal's structure and ground state.", "r²SCAN+U can choose the wrong magnetic order, or give one to a crystal that really has none."], "caution": "The crystal's structure or ground state is in some doubt; see the notes after the results.", "structure": {"cell": {"a": 9.524, "b": 5.493, "c": 5.521, "beta": 125.42}, "sites": [["Sr", "4i", 0.2501, 0, 0.7492], ["Cr", "2a", 0, 0, 0], ["Ru", "2d", 0, 0.5, 0.5], ["O", "4i", 0.2508, 0, 0.2142], ["O", "8j", 0.0188, 0.2507, 0.2698]], "relaxed_in": "r²SCAN+U (U = 1 eV on Cr)", "starting_structure": "a calculated one from the Alexandria database"}, "values": {"sites": {"Ru": {"isomer_shift_mm_per_s": -0.01, "quadrupole_coupling_mm_per_s": -0.02, "Vzz_1e21_V_per_m2": -0.21, "asymmetry": 0.42, "Vzz_axis": "towards a neighbouring O", "contact_hyperfine_field_T": null}}}, "ground_state": {"method": "r²SCAN+U", "program": "dft", "energy_above_hull_meV_per_atom": 0, "magnetic_order": "ferrimagnetic"}, "notes_on_the_results": {"notes": ["At Ru the calculation gives a contact hyperfine field of size 39.5 T.", "By Löwdin's projections, Ru's d orbitals hold 6.04 electrons, and dxy + dx²−y² − (dxz + dyz)/2 − dz² is 0.00, with z along the axis of Vzz. These counts move charge from anions to cations, so they compare only between sites with like neighbours, and to about 0.03 electron. A positive imbalance makes Vzz more positive, but uneven p orbitals, which aren't counted, often outweigh it.", "The remaining notes are on the crystal's structure and ground state.", "The crystal has moments on Ru, which has no U, and in our tests on such compounds the gap in r²SCAN+U was typically a third of HSE06's.", "The ground state leaves out spin–orbit coupling, which is strong on Ru, and can change or remove the moments, and with them the order and any gap."]}, "run_times": {"this_property": ["r²SCAN single point (10 atoms, 72 k-points, spin-polarised): 9 s on 4 vCPUs (AMD EPYC).", "r²SCAN single point (10 atoms, 300 k-points, spin-polarised): 10 s on 16 vCPUs (AMD EPYC).", "r²SCAN single point with electric field gradients (10 atoms, 300 k-points, spin-polarised): 12 s on 16 vCPUs (Intel Xeon).", "r²SCAN single point (10 atoms, 300 k-points, spin-polarised): 15 s on 16 vCPUs (AMD EPYC).", "Together these used 10 vCPU-minutes."]}}